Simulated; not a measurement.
{"formula": "Tl2YbP4O12", "space_group": "I-4", "property": "orbital make-up of the electronic states", "method": {"name": "r²SCAN, with Löwdin's projections of the states", "program": "our DFT code", "known_error": "In our tests on 61 crystals, our DFT code and VASP agreed within 0.05 eV on a centre and 1 point on a share nine times in ten, but another choice of orbitals often changes a share by 10 to 60% of itself, and typically moves a centre by 0.1 eV, or by 0.3 for an early metal's d and 0.7 for a metal's p."}, "notes": ["Our DFT code projects the states on free atoms' orbitals, made orthogonal by Löwdin's method, and our own script averages over energy, so counts and shares are approximate.", "A shell's centre is the mean energy of the middle 80% of its filled states, over all its element's atoms, and its marks are the means around their 10% and 90% points. Its count includes its share of the bonds, so a formally empty shell has one too.", "Energies are from the valence-band top, and states are counted down to −12 eV, or −17 for Tl 6s. A shell may have gaps between its marks, so its centre is a mean and needn't be a level. Weight in a distant band can pull a mark far out, and the centre too.", "The shares of the highest filled and the lowest empty state are means over any states that are degenerate with them. Those within 0.3 eV can differ, since a flatter band nearby can outweigh that state.", "The rest of the states lies in shells that aren't named, such as most elements' outer s, or in no orbital, as between the atoms. Most metals' empty p shells aren't projected on, so their neighbours' counts and shares take in part of that weight.", "The d shell of Yb is wide enough to take in part of the neighbours' states, so its weight in the filled states can be too high.", "These states are calculated without spin–orbit coupling, which would split Tl 6p and Yb 4f, and could mix or swap the make-up of the band edges.", "The remaining notes are on the crystal's structure and ground state.", "r²SCAN binds trivalent Yb too weakly, by about 0.6 eV for each Yb atom beyond its usual error, and divalent YbCl₂ by 0.4, in our tests against measurement.", "r²SCAN puts ytterbium's filled 4f states too high, so the real gap may be much wider than r²SCAN's."], "caution": "Some of these results are doubtful; see the notes after them.", "structure": {"cell": {"a": 7.545, "c": 9.939}, "sites": [["Tl", "4e", 0, 0, 0.1662], ["Yb", "2c", 0, 0.5, 0.25], ["P", "8g", 0.1577, 0.2141, 0.5295], ["O", "8g", 0.0485, 0.8112, 0.5709], ["O", "8g", 0.1216, 0.6765, 0.0514], ["O", "8g", 0.1862, 0.7399, 0.3438]], "relaxed_in": "r²SCAN", "starting_structure": "a guess, made by putting other elements into another crystal's structure, and relaxing or resizing it with learned potentials"}, "values": {"filled_shells": {"Tl 6s": {"electrons_per_atom": 1.8, "centre_eV": -6.8, "lower_mark_eV": -9.8, "upper_mark_eV": -5.0}, "Tl 6p": {"electrons_per_atom": 0.5, "centre_eV": -7.86, "lower_mark_eV": -10.5, "upper_mark_eV": -3.9}, "Yb 5d": {"electrons_per_atom": 0.8, "centre_eV": -8.6, "lower_mark_eV": -10.6, "upper_mark_eV": -6.2}, "Yb 4f": {"electrons_per_atom": 13.9, "centre_eV": -0.06, "lower_mark_eV": -0.1, "upper_mark_eV": 0.0}, "P 3p": {"electrons_per_atom": 0.8, "centre_eV": -9.4, "lower_mark_eV": -11.0, "upper_mark_eV": -6.6}, "O 2p": {"electrons_per_atom": 4.5, "centre_eV": -7.71, "lower_mark_eV": -10.5, "upper_mark_eV": -5.9}}, "shares_within_0.3_eV_of_the_valence_band_top_percent": {"Yb 4f": 99, "Tl 6p": 1}, "shares_within_0.3_eV_of_the_conduction_band_bottom_percent": {"Tl 6p": 73, "O 2p": 5, "Yb 4f": 5, "Yb 5d": 2, "Tl 6s": 2, "P 3p": 1, "the rest": 11}, "shares_of_the_highest_filled_state_percent": {"Yb 4f": 99, "O 2p": 1}, "shares_of_the_lowest_empty_state_percent": {"Tl 6p": 68, "Yb 4f": 11, "O 2p": 4, "Yb 5d": 3, "Tl 6s": 3, "P 3p": 1, "the rest": 11}}, "ground_state": {"method": "r²SCAN", "program": "our DFT code", "energy_above_hull_meV_per_atom": 32, "magnetic_order": "none"}, "notes_on_the_results": {"notes": ["What a shell has below the lowest energy that is counted, as in the 2s bands of N, O and F, is left out, so its count can be short. That limit may run through a band here, so the marks and centres of Tl 6p, P 3p and O 2p may depend on it."]}, "run_times": {"this_property": ["Our DFT code, r²SCAN single point with density of states (19 atoms, 7×7×7 k-mesh, 11×11×11 k-mesh for the density of states): 2.7 min on 16 vCPUs (Intel Xeon)."]}}